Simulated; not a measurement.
{"formula": "Rb2PbHfTe4", "space_group": "P2/m", "property": "Bader charges", "method": {"name": "r²SCAN+rVV10, with Bader's analysis of the density", "program": "our DFT code", "known_error": "In our tests on over 100 crystals, our DFT code's and VASP's mean charges of an element differed by 0.01 e in the median, and by about 0.3 e at most, in perchlorates, where our DFT code's match a calculation with all the electrons."}, "notes": ["Sites are numbered by element in the order of the structure's list, and are given only where an element's atoms differ by 0.05 e or more.", "A Bader charge is not an oxidation state: in a salt it's usually smaller, and in an alloy it also counts how the atoms share the space.", "Our own script averages the atoms' charges, and gives any maximum of the density on a bond between two like atoms of a non-metal or metalloid to those atoms.", "The values leave out spin–orbit coupling.", "The remaining notes are on the crystal's structure and ground state.", "Without spin–orbit coupling, the gap in r²SCAN+rVV10 of a compound of Pb, Bi or Po can be far wider than the real one, as it is in PbTe and Bi₂Te₃.", "With spin–orbit coupling a gap in r²SCAN+rVV10 is usually too narrow, so it needn't be nearer the real one than the gap without."], "values": {"mean_charges_e": {"Rb": 0.77, "Pb": 0.77, "Hf": 1.89, "Te": -1.05}, "charges_of_unlike_sites_e": {"Te1": -1.02, "Te2": -1.08}, "mean_basin_volumes_Å3": {"Rb": 30.1, "Pb": 27.1, "Hf": 15.8, "Te": 46.7}}, "structure": {"cell": {"a": 7.924, "b": 4.388, "c": 8.679, "beta": 105.94}, "sites": [["Rb", "1a", 0, 0, 0], ["Rb", "1e", 0.5, 0.5, 0], ["Pb", "1f", 0, 0.5, 0.5], ["Hf", "1g", 0.5, 0, 0.5], ["Te", "2m", 0.2636, 0, 0.7005], ["Te", "2n", 0.2918, 0.5, 0.3085]], "relaxed_in": "r²SCAN+rVV10", "starting_structure": "a calculated one from the Alexandria database"}, "ground_state": {"method": "r²SCAN+rVV10", "program": "our DFT code", "energy_above_hull_meV_per_atom": 14, "magnetic_order": "none"}, "run_times": {"this_property": ["Our DFT code, r²SCAN+rVV10 single point with Bader charges (8 atoms, 140 k-points): 48 s on 4 vCPUs (Intel Xeon)."]}}